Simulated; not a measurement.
{"formula": "AcCd", "space_group": "Pm-3m", "property": "relaxed structure and formation energy", "method": {"name": "r²SCAN", "program": "dft", "known_error": "On alloys and other crystals with few anions or none in our tests, it missed measured formation enthalpies by 0.05 eV per atom and volumes by 1.5% on average."}, "notes": ["A learned potential took the relaxation's first steps, and DFT finished it. No distortion of lower symmetry was looked for, except any that an order of spins or orbitals brings, so the crystal may be unstable against one.", "The values with spin–orbit coupling rest on a further run, with no atom moved and the spins started along c. All the others leave it out.", "The hull is built from a list of measured and predicted phases of these elements, in the same method. Most of those were relaxed by a learned potential and then loosely by DFT, which in a few left the potential's cell as it was.", "The states at the Fermi level are averaged over about 0.1 eV.", "The formation energy is relative to fcc Ac and hcp Cd.", "Our list of phases has no other structure of this formula, so none was compared.", "Actinium has no stable isotope, so this crystal is radioactive."], "caution": "Some of these results are doubtful; see the notes after them.", "structure": {"cell": {"a": 4.074}, "sites": [["Ac", "1a", 0, 0, 0], ["Cd", "1b", 0.5, 0.5, 0.5]], "relaxed_in": "r²SCAN", "before_relaxation": {"source": "a calculated one, made by putting other elements into a structure from the Materials Project or the Crystallography Open Database and relaxing it with the learned potential PET-OMat", "space_group": "Pm-3m", "cell": {"a": 4.076}, "sites": [["Ac", "1a", 0, 0, 0], ["Cd", "1b", 0.5, 0.5, 0.5]]}}, "values": {"formation_energy_eV_per_atom": -0.34, "energy_above_hull_meV_per_atom": 0, "cohesive_energy_eV_per_atom": 2.64, "band_gap_eV": 0.0, "states_at_fermi_level_per_eV_per_atom": 1.06, "unenhanced_sommerfeld_coefficient_mJ_per_K2_per_mol_of_atoms": 2.5, "density_g_per_cm3": 8.33, "volume_Å3_per_atom": 33.81, "magnetic_order": "ferromagnetic", "kind_of_order_is_decided_in_this_method": false, "net_moment_μB_per_formula_unit": 0.25, "formation_energy_with_spin_orbit_eV_per_atom": -0.336, "band_gap_with_spin_orbit_eV": 0.0, "dimensions_of_bonding": 3, "is_polar": false, "nearest_neighbours_Å": {"Ac–Cd": 3.53}, "neighbours": {"Ac": "8 Cd at 3.53 Å and 6 Ac at 4.07 Å", "Cd": "8 Ac at 3.53 Å [cube]"}, "lowest_mixture_of_other_formulas": [{"formula": "Ac3Cd2", "space_group": "P4/mmm", "share_of_atoms": 0.625, "formation_energy_eV_per_atom": -0.273, "structure_is_from": "Alexandria"}, {"formula": "AcCd2", "space_group": "Imma", "share_of_atoms": 0.375, "formation_energy_eV_per_atom": -0.394, "structure_is_from": "OQMD"}], "energy_above_that_mixture_meV_per_atom": -21}, "notes_on_the_results": {"notes": ["The relaxed crystal is itself among the listed phases, one built by analogy with a form of LaCd.", "The magnetic order is undecided, since the lowest states are too close to rank with confidence. DFT often gives a metal weak moments that the real one lacks, so this one's may not be real.", "Its states at the Fermi level have no value with spin–orbit coupling, since the ground state and the further runs with it and without it don't all have the same net moment, which may or may not be the coupling's doing."]}, "run_times": {"relaxation_and_ground_state": ["The learned potential PET-MAD, first guess at the structure, which DFT may not use (2 atoms): 11 s on 4 vCPUs (AMD EPYC).", "r²SCAN single point, 8 runs: from 1 s (2 atoms, 864 k-points, light settings) to 80 s (4 atoms, 432 k-points, spin-polarised, light settings) on 4 vCPUs, summing to 2.2 min.", "r²SCAN relaxation, 2 runs (2 atoms, spin-polarised, 3 steps): 8 s (1,372 k-points) and 9 s (3,456 k-points) on one H100 GPU.", "r²SCAN relaxation, 3 runs (2 atoms, 3 steps): from 10 s (3,456 k-points) to 15 s (1,372 k-points, spin-polarised) on 16 vCPUs, summing to 35 s.", "r²SCAN single point with band energies, 2 runs (2 atoms, 3,456 k-points, bands at 140 k-points, spin-polarised): 6 s each on 16 vCPUs (AMD EPYC).", "r²SCAN single point with density of states, 2 runs (2 atoms, 2,048 k-points, spin-polarised): 20 to 31 s each on 4 vCPUs (Intel Xeon 6975P-C).", "r²SCAN+SOC single point with density of states (2 atoms, 2,048 k-points): 35 s on one H100 GPU.", "Together these used 25 vCPU-minutes and 52 s of an H100."]}}